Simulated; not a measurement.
{"material": "amorphous SiO₂/largely crystalline HfO₂ with an oxide layer of 75% Ho and 25% Ce", "family": "dipole layers between amorphous silica and largely crystalline hafnia", "design": {"dopant": "Ho", "codopant": "Ce", "share": 25}, "added_cations_1e14_per_cm2": {"Ce": 1.81, "Ho": 5.44}, "method": "Learned potentials made this structure. NEP89 quenched the two films, and PET-MAD relaxed them, and then, with every mass set to 25 u, melted the middle of the stack at 5000 K, held it at 3200 K for 4.5 ps, cooled it to 1400 K in 9 ps and then to 100 K, and relaxed it. r²SCAN in our DFT code at 500 eV (PAW, Γ point, dipole correction) then relaxed it for up to 12 steps, towards 0.12 eV/Å. Atoms tagged 0 stayed where the potentials put them, and those tagged 2 moved as one body. The undoped stacks' and crystalline oxides' values were calculated beforehand in our DFT code, with the same PAW files. A threshold shift is the vacuum step of a blank, which is the same stack with a layer of HfO₂, less this stack's. The learned potential is poor for open 4f shells, so it melted Y in place of Ho, and only the DFT relaxation tells the two apart. There Ho is trivalent, with its 4f electrons held in the core, so their levels are left out of the gap.", "check_against_measurements": "This method missed its check: for six elements, differences between mean shifts were 0.32 V off, where 0.25 was allowed and predicting no change gives 0.44. That supports a large change's direction, and not its size. The other quantities are unchecked. No measured shift was compared for Ce. No measured shift was compared for Ho.", "limits": "There is no silicon channel, gate metal or fixed charge, and the layer was put at the interface by hand. The potentials have no explicit long-range electrostatics. PET-MAD's energies favour large dipoles more than r²SCAN's do, so it probably exaggerates differences between layers. The slab's free faces can set its gap. The melt's height is fixed by an assumed volume for each oxide, which the added thickness mostly repeats.", "note": "This is one small glass. Its step scatters from glass to glass by 0.6 to 1.2 V, depending on the layer, so only the mean of many is a prediction. A state's shares are as our DFT code divides it among the atoms, and another division would give other shares.", "caution": "Some of these results are doubtful; see the notes after them.", "zero_of_the_shifts": "The blank only adds HfO₂ to HfO₂, which should shift nothing, yet its vacuum step lies 0.26 ± 0.05 V from that of the stack with no layer, for an unknown cause. So the zero of these shifts is unsure by about that much, and those from the blank were mostly more negative than the measured ones.", "threshold_shift_of_all_cells_V": {"mean": -0.411, "standard_error": 0.067, "cells": 126, "mean_from_the_stack_with_no_layer": -0.133}, "r2SCAN": {"vacuum_step_hafnia_less_silica_eV": -0.377, "slab_gap_eV": 1.426, "highest_filled_state_shares": {"Si": 0.0, "O": 0.95, "Hf": 0.03, "Ho": 0.02, "Ce": 0.0}, "lowest_empty_state_shares": {"Si": 0.0, "O": 0.04, "Hf": 0.0, "Ho": 0.0, "Ce": 0.95}, "threshold_shift_V": -0.019, "largest_force_left_eV_per_angstrom": 0.095, "dopants": {"Ce": {"effective_coordination_number": 5.49, "oxygen_bond_angstrom": 2.272, "share_of_its_oxygens_on_Si": 0.27, "share_of_its_oxygens_on_Hf": 0.82}, "Ho": {"effective_coordination_number": 5.61, "oxygen_bond_angstrom": 2.272, "share_of_its_oxygens_on_Si": 0.54, "share_of_its_oxygens_on_Hf": 0.58}}, "Si_O_Si_bridges": 41, "oxygens_on_one_Si": 15, "O_O_bonds": 0}, "structure_from_the_learned_potentials": {"cell_angstrom": [10.5, 10.5, 30.0], "elements": "Si O O Si Si Si Si O O Si Si O Si O O O O O O Si O O Si O O O O Si O Si O Si O O O O O O Si O O O Si O Si O Si Si O Si O Si Si O O Si O O O O O O O Si O Si O O O O O O O O O O Hf O O O O O O Hf Hf O Hf Hf Hf Hf O Hf O O Hf Hf Hf O O O O O O Hf Hf O O O O O O O Hf O O Hf O O O O O Hf O Hf O O O O O O O Hf O Hf O Hf Hf O O O Hf O Hf Hf O Ho O O O Ho O O Ce O Ho Ce O O O O Ho Ho O O Ho", "tags": "111001111100101010001101100110101000101010111000011100101001101101110101111211211211111112111211211121221121112122111221211122121221121121112211111111111111111111111", "positions_angstrom": [[9.1, 9.53, 14.893], [6.791, 5.095, 11.936], [4.002, 6.867, 11.769], [3.596, 3.694, 6.514], [5.059, 10.08, 8.334], [6.557, 3.891, 13.03], [3.134, 5.577, 11.408], [0.233, 8.67, 11.515], [10.095, 3.42, 16.435], [9.766, 7.71, 12.387], [6.963, 6.134, 8.101], [6.933, 4.547, 8.392], [0.436, 10.23, 11.085], [4.485, 0.013, 5.124], [4.969, 3.517, 12.997], [4.47, 0.942, 7.638], [2.094, 10.412, 11.15], [0.477, 1.61, 7.781], [4.698, 9.013, 7.186], [1.615, 8.083, 6.973], [2.379, 5.121, 12.792], [10.202, 5.812, 9.238], [4.222, 6.594, 6.467], [7.36, 2.473, 12.906], [8.397, 3.602, 10.413], [10.227, 4.294, 7.123], [6.672, 10.283, 8.501], [4.874, 7.436, 13.025], [3.957, 4.425, 10.633], [5.058, 1.201, 6.121], [6.692, 6.549, 16.533], [3.952, 9.093, 5.722], [10.212, 0.016, 9.656], [4.401, 7.62, 5.186], [2.312, 8.982, 5.764], [0.42, 6.954, 6.901], [1.116, 5.077, 14.87], [8.428, 6.353, 7.399], [4.286, 3.236, 9.582], [5.656, 6.439, 7.209], [8.678, 6.987, 11.448], [4.059, 3.789, 8.062], [3.574, 0.514, 10.697], [3.37, 1.932, 9.945], [7.297, 3.298, 9.325], [4.502, 2.638, 5.67], [7.608, 0.792, 7.602], [0.862, 3.185, 7.598], [8.03, 2.126, 8.473], [7.129, 6.564, 11.273], [8.409, 8.625, 16.061], [0.833, 4.968, 10.02], [9.959, 5.845, 7.64], [2.048, 3.235, 6.498], [10.354, 0.742, 12.163], [10.395, 0.1, 8.035], [6.819, 6.744, 9.66], [1.39, 3.783, 9.025], [3.802, 5.15, 5.866], [4.288, 9.901, 9.726], [0.088, 10.066, 15.245], [8.996, 0.065, 7.173], [0.396, 4.367, 11.481], [3.986, 2.777, 14.045], [0.916, 9.347, 7.774], [0.734, 4.991, 13.172], [5.829, 2.766, 9.829], [6.35, 7.619, 12.276], [6.688, 1.162, 6.286], [1.994, 6.037, 10.349], [2.917, 7.122, 7.382], [9.889, 4.025, 13.643], [0.936, 0.954, 20.465], [1.82, 3.61, 19.914], [4.795, 7.882, 18.777], [6.744, 0.354, 24.876], [7.379, 3.494, 18.946], [5.582, 3.897, 18.171], [8.674, 6.131, 23.236], [5.677, 9.737, 15.747], [3.95, 2.512, 20.667], [9.938, 4.09, 22.495], [4.638, 1.292, 14.467], [4.779, 0.841, 16.694], [1.587, 9.513, 16.636], [9.988, 5.93, 17.426], [2.643, 1.428, 19.346], [5.688, 6.655, 20.129], [0.145, 2.474, 21.599], [5.272, 5.931, 23.746], [9.142, 7.649, 21.089], [5.6, 2.351, 21.892], [7.162, 5.342, 19.689], [3.585, 9.522, 23.704], [6.613, 8.458, 17.045], [10.323, 6.057, 21.913], [7.611, 7.709, 22.53], [3.368, 10.446, 20.692], [4.486, 8.97, 13.371], [1.916, 4.558, 17.409], [6.657, 4.932, 24.72], [3.574, 2.336, 17.791], [0.377, 7.632, 23.0], [5.504, 9.973, 23.686], [2.977, 8.587, 19.514], [6.453, 8.485, 20.971], [7.418, 2.797, 22.786], [6.208, 6.186, 22.032], [6.649, 2.014, 20.138], [3.52, 7.747, 21.312], [1.996, 2.594, 22.621], [0.946, 8.572, 20.3], [2.749, 0.666, 22.449], [6.07, 8.001, 23.856], [0.973, 1.944, 18.023], [6.906, 10.202, 19.932], [4.058, 5.322, 20.164], [6.39, 0.386, 22.069], [4.63, 4.218, 22.723], [7.71, 8.618, 18.709], [3.518, 6.662, 24.248], [2.969, 4.24, 21.624], [10.407, 9.751, 17.893], [9.893, 0.931, 18.826], [8.553, 9.388, 23.147], [9.897, 0.922, 22.591], [9.558, 2.983, 19.788], [8.909, 2.518, 24.825], [2.309, 8.437, 15.13], [1.845, 5.757, 22.214], [4.465, 1.408, 23.272], [0.271, 4.232, 18.489], [6.08, 2.245, 16.27], [8.187, 1.046, 23.707], [0.022, 5.696, 19.903], [10.221, 9.393, 21.849], [8.311, 4.173, 23.921], [8.922, 10.372, 20.308], [2.884, 10.226, 18.218], [5.789, 10.443, 18.271], [2.468, 7.789, 23.004], [1.463, 9.721, 22.752], [3.648, 4.329, 18.447], [5.858, 4.746, 16.262], [2.452, 2.32, 13.752], [2.774, 10.406, 13.707], [7.792, 4.162, 17.014], [9.047, 8.594, 13.538], [8.104, 0.297, 14.582], [6.088, 0.017, 13.518], [8.28, 1.566, 17.924], [7.035, 4.422, 14.527], [9.975, 7.752, 18.846], [3.907, 3.767, 15.353], [9.386, 2.667, 11.984], [9.278, 5.302, 15.568], [1.833, 7.838, 17.897], [4.723, 6.476, 14.31], [0.095, 6.532, 13.122], [4.384, 0.649, 12.06], [2.853, 6.328, 15.496], [8.136, 2.173, 15.838], [2.667, 0.592, 15.859], [4.208, 5.692, 17.106], [1.742, 2.82, 15.948]]}, "structure_after_r2SCAN": {"cell_angstrom": [10.5, 10.5, 30.0], "elements": "Si O O Si Si Si Si O O Si Si O Si O O O O O O Si O O Si O O O O Si O Si O Si O O O O O O Si O O O Si O Si O Si Si O Si O Si Si O O Si O O O O O O O Si O Si O O O O O O O O O O Hf O O O O O O Hf Hf O Hf Hf Hf Hf O Hf O O Hf Hf Hf O O O O O O Hf Hf O O O O O O O Hf O O Hf O O O O O Hf O Hf O O O O O O O Hf O Hf O Hf Hf O O O Hf O Hf Hf O Ho O O O Ho O O Ce O Ho Ce O O O O Ho Ho O O Ho", "tags": "111001111100101010001101100110101000101010111000011100101001101101110101111211211211111112111211211121221121112122111221211122121221121121112211111111111111111111111", "positions_angstrom": [[9.181, 9.867, 14.785], [6.873, 5.255, 11.688], [4.045, 6.933, 11.736], [3.596, 3.694, 6.514], [5.059, 10.08, 8.334], [6.673, 4.176, 12.892], [3.189, 5.652, 11.32], [0.35, 8.741, 11.549], [10.233, 3.842, 16.431], [9.804, 7.834, 12.375], [6.963, 6.134, 8.101], [6.933, 4.547, 8.392], [0.505, 10.29, 11.074], [4.485, 0.013, 5.124], [5.106, 3.746, 12.9], [4.47, 0.942, 7.638], [2.152, 10.5, 11.136], [0.477, 1.61, 7.781], [4.698, 9.013, 7.186], [1.615, 8.083, 6.973], [2.432, 5.182, 12.676], [10.206, 5.83, 9.234], [4.222, 6.594, 6.467], [7.553, 2.809, 12.978], [8.453, 3.576, 10.406], [10.227, 4.294, 7.123], [6.672, 10.283, 8.501], [4.855, 7.565, 13.004], [4.033, 4.502, 10.573], [5.058, 1.201, 6.121], [6.846, 6.998, 16.356], [3.952, 9.093, 5.722], [10.239, 0.018, 9.659], [4.401, 7.62, 5.186], [2.312, 8.982, 5.764], [0.42, 6.954, 6.901], [1.251, 5.398, 14.784], [8.428, 6.353, 7.399], [4.331, 3.272, 9.572], [5.656, 6.439, 7.209], [8.659, 7.312, 11.373], [4.059, 3.789, 8.062], [3.623, 0.578, 10.655], [3.389, 1.986, 9.908], [7.329, 3.305, 9.332], [4.502, 2.638, 5.67], [7.608, 0.792, 7.602], [0.862, 3.185, 7.598], [8.03, 2.126, 8.473], [7.145, 6.78, 11.188], [8.488, 9.144, 16.06], [0.865, 5.004, 9.987], [9.959, 5.845, 7.64], [2.048, 3.235, 6.498], [10.44, 0.822, 12.138], [10.395, 0.1, 8.035], [6.824, 6.886, 9.582], [1.39, 3.783, 9.025], [3.802, 5.15, 5.866], [4.292, 9.912, 9.724], [0.12, 10.533, 15.135], [8.996, 0.065, 7.173], [0.418, 4.443, 11.455], [4.095, 3.01, 13.927], [0.916, 9.347, 7.774], [0.838, 5.073, 13.12], [5.861, 2.775, 9.841], [6.35, 7.735, 12.279], [6.688, 1.162, 6.286], [2.041, 6.078, 10.255], [2.917, 7.122, 7.382], [10.176, 3.952, 13.716], [1.091, 1.304, 20.267], [1.959, 3.958, 19.744], [5.002, 8.245, 18.573], [6.927, 0.735, 24.655], [7.481, 3.79, 18.556], [5.738, 4.292, 17.767], [8.857, 6.511, 23.014], [5.669, 9.97, 15.592], [4.077, 2.812, 20.513], [10.121, 4.471, 22.273], [4.732, 1.519, 14.329], [4.883, 1.169, 16.521], [1.674, 9.938, 16.479], [10.182, 6.376, 17.212], [2.799, 1.74, 19.152], [5.902, 6.972, 19.905], [0.337, 2.867, 21.372], [5.454, 6.311, 23.524], [9.31, 8.034, 20.883], [5.772, 2.748, 21.676], [7.323, 5.632, 19.381], [3.767, 9.902, 23.482], [6.678, 8.874, 16.976], [10.504, 6.438, 21.712], [7.793, 8.089, 22.308], [3.531, 10.75, 20.48], [4.45, 9.098, 13.291], [2.094, 4.9, 17.225], [6.839, 5.312, 24.498], [3.809, 2.633, 17.673], [0.559, 8.012, 22.778], [5.687, 10.354, 23.464], [3.152, 8.914, 19.303], [6.582, 8.855, 20.806], [7.601, 3.178, 22.565], [6.413, 6.534, 21.796], [6.769, 2.409, 19.873], [3.697, 8.078, 21.088], [2.179, 2.974, 22.399], [1.118, 8.926, 20.058], [2.931, 1.046, 22.227], [6.252, 8.382, 23.634], [1.181, 2.241, 17.798], [7.062, 10.558, 19.792], [4.283, 5.621, 19.935], [6.572, 0.767, 21.847], [4.813, 4.598, 22.501], [7.844, 8.875, 18.635], [3.7, 7.043, 24.026], [3.141, 4.612, 21.419], [10.563, 10.095, 17.771], [10.039, 1.347, 18.596], [8.735, 9.768, 22.926], [10.079, 1.303, 22.37], [9.74, 3.339, 19.558], [9.091, 2.898, 24.604], [2.255, 8.833, 14.935], [2.027, 6.137, 21.992], [4.647, 1.789, 23.051], [0.446, 4.625, 18.325], [6.307, 2.389, 16.07], [8.369, 1.427, 23.485], [0.176, 6.098, 19.699], [10.41, 9.797, 21.634], [8.493, 4.554, 23.699], [9.068, 10.76, 20.072], [3.077, 10.551, 18.016], [6.011, 10.76, 18.074], [2.65, 8.17, 22.782], [1.645, 10.101, 22.53], [3.848, 4.643, 18.22], [5.891, 5.348, 15.919], [2.57, 2.566, 13.575], [2.811, 10.688, 13.591], [7.874, 4.541, 16.608], [9.225, 8.678, 13.633], [8.152, 0.534, 14.28], [6.066, 0.096, 13.464], [8.498, 2.006, 17.608], [7.131, 4.935, 14.266], [10.02, 8.133, 18.675], [4.006, 3.95, 15.259], [9.513, 2.744, 11.982], [9.388, 5.618, 15.437], [2.075, 8.156, 17.593], [4.715, 6.665, 14.353], [-0.017, 6.517, 13.024], [4.461, 0.767, 11.989], [2.726, 6.812, 15.685], [8.242, 2.499, 15.452], [2.737, 0.972, 15.697], [4.3, 6.124, 16.973], [1.816, 3.187, 15.736]]}, "notes_on_the_results": {"known_limit": "Where our DFT code holds a lanthanide's 4f shell in the core, it uses pslibrary's PAW files with an added f projector. That projector was set by agreement with VASP, so a repeat in VASP isn't wholly independent. "}, "run_times": ["melt and quench of 2 cells with the learned potential PET-MAD, 64 runs (165 atoms): 2,097 to 5,542 s each on 4 vCPUs (AMD EPYC, Intel Xeon).", "r²SCAN relaxation in our DFT code, 128 runs (165 atoms): 341 to 6,477 s each on 16 vCPUs (AMD EPYC, Intel Xeon).", "HSE06 single point in our DFT code, 4 runs (165 atoms): 601 to 777 s each on 16 vCPUs (AMD EPYC)."]}